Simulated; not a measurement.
{"formula": "CaZn2N2", "space_group": "P-3m1", "property": "spin–orbit splittings at the band edges", "method": {"name": "r²SCAN with spin–orbit coupling", "program": "dft", "known_error": "In our tests on 11 semiconductors with no atom heavier than tellurium, r²SCAN's split-off energies were typically 5% under the measured ones (in Carrier and Wei, arXiv:cond-mat/0403409), while its gaps are usually too narrow, and its spin splittings have had only one test against measurement (Sakano et al., arXiv:1205.3005)."}, "notes": ["The bands, and so the gap, were made self-consistent with spin–orbit coupling, with no atom moved.", "The crystal has an inversion, which with time reversal keeps every level twofold, so no band's spins are split.", "The remaining notes are on the crystal's structure and ground state.", "The gap in r²SCAN is typically 20 to 30% too narrow, by our tests."], "structure": {"cell": {"a": 3.44, "c": 5.977}, "sites": [["Ca", "1a", 0, 0, 0], ["Zn", "2d", "1/3", "2/3", 0.3617], ["N", "2d", "1/3", "2/3", 0.7387]], "relaxed_in": "r²SCAN", "starting_structure": "a calculated one from the Materials Project"}, "values": {"r²SCAN_gap_without_the_coupling_eV": 1.13, "r²SCAN_gap_with_the_coupling_eV": 1.12, "valence_top_at": "Γ", "conduction_bottom_at": "Γ", "valence_spin_splitting_meV": 0, "valence_spin_splitting_coefficient_α_eV_Å": 0, "conduction_spin_splitting_meV": 0, "conduction_spin_splitting_coefficient_α_eV_Å": 0}, "measured": ["Measured: band gap 1.92 eV (trigonal, isostructural to CaMg2N2, ceramic, 300 K, photoluminescence).", "Measured: band gap 1.8 eV (trigonal P-3m1, powder, 300 K, diffuse reflectance).", "Measured: band gap 1.9 eV (crystalline CaZn2N2, powder, 300 K, optical absorption)."], "ground_state": {"method": "r²SCAN", "program": "dft", "energy_above_hull_meV_per_atom": 0, "magnetic_order": "none"}, "notes_on_the_results": {"notes": ["Without the coupling, the valence edge at Γ has three levels within 201 meV. With it, the second pair of levels there lies 12 meV lower than the first, and the third 207 meV lower. The closest fit to one threefold level has a split-off energy of 17 meV. That doesn't count as a value, since unrelated levels can fit so small an energy by chance.", "Without the coupling, the conduction edge isn't a threefold level that lies clear of the other bands, so it gets no split-off energy."]}, "run_times": {"this_property": ["r²SCAN+SOC single point with band energies (5 atoms, 196 k-points, with a search for the band edges over many further k-points): 4 s on 16 vCPUs (AMD EPYC)."]}}